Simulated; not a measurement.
{"formula": "SiC", "space_group": "P6_3mc", "property": "self-trapping of a carrier as a small polaron", "of": {"carrier": "hole"}, "method": {"name": "r²SCAN supercell at one k-point, searched from several distortions in PBEsol, with the carrier's self-interaction avoided by taking its energy from an orbital of the distorted, neutral cell and its forces from a run with a twentieth of it", "program": "VASP 6.6.1, with our DFT code for the permittivities", "known_error": "In 34 cases in oxides and halides, of which only three were free holes, it agreed with measurement on whether a carrier traps itself."}, "notes": ["A starting distortion around a single atom was calculated for C, and for no other element.", "The remaining notes are on the crystal's structure and ground state.", "The gap in r²SCAN is typically 20 to 30% too narrow, by our tests."], "caution": "Some of these results are doubtful; see the notes after them.", "values": {"trapping_energy_eV": 0.0}, "structure": {"cell": {"a": 3.075, "c": 5.048}, "sites": [["Si", "2b", "1/3", "2/3", 0], ["C", "2b", "1/3", "2/3", 0.3758]], "relaxed_in": "r²SCAN", "starting_structure": "a measured one from the Crystallography Open Database"}, "ground_state": {"method": "r²SCAN", "program": "our DFT code", "energy_above_hull_meV_per_atom": 0, "magnetic_order": "none"}, "notes_on_the_results": {"notes": ["The supercell has 64 atoms, and its images lie 9.6 Å apart. In that cell, at one mean-value k-point, away from Γ, VASP relaxed one starting distortion with PBEsol, in which it never bound the hole, and then that one with r²SCAN. In r²SCAN, at that k-point, the undistorted cell's highest filled orbital is 88% on C and 12% on Si, counting only what lies within spheres about the atoms.", "No self-trapped hole was found. From the likeliest starting structure it spread too far to count as localised in both functionals, even when the forces that it exerts on the atoms were artificially increased. So the trapping energy is given as 0. A large polaron, wider than the cell, isn't ruled out.", "Another form of this crystal is 4 meV per atom lower, so this one may be unstable to a distortion that this supercell can't hold.", "The remaining notes are on the crystal's structure and ground state.", "Another structure of this formula is level with the crystal within the error of its estimate. The estimate rests on a stored DFT result in VASP's r²SCAN, shifted by a fit to the scale of our DFT code's r²SCAN. Only the shift depends on a structure that a learned potential relaxed."]}, "run_times": {"this_property": ["Our DFT code, r²SCAN single point (4 atoms, 320 k-points): 3 s on 4 vCPUs (AMD EPYC).", "Our DFT code, r²SCAN DFPT Γ-point phonons, permittivity and Born charges with their ground state (4 atoms, 320 k-points, 320-point k-mesh for the density and further k-points of its own for the field's response): 12 s on 4 vCPUs (AMD EPYC)."]}}